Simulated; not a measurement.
{"formula": "Co2NiPt", "space_group": "Pmm2", "property": "magnetic ground state among collinear orders", "method": {"name": "r²SCAN", "program": "dft", "known_error": "On metals of V to Ni other than oxides and halides in our tests, it told rightly whether a magnet has a net moment or is an antiferromagnet in 82 of 96, made strong magnets' net moments 14% too large on average, and gave moments to 13 of 22 that have no magnetic order. Its competing phases and elements may have used any of our builds. Put on one zero, their energies agreed within 0.13 meV per atom in nine of ten, but about one magnetic run in fifty ended in another state."}, "notes": ["The moments are spins alone, and a site's is that within a sphere whose radius is about 0.4 of its atom's shortest bond.", "A label such as Co1 counts that element's sites, in the structure's order.", "The values with spin–orbit coupling rest on a further run, with no atom moved and the spins started along c. All the others leave it out.", "Moments that are too large can reverse the polarisation's sign, as they do in iron.", "r²SCAN puts the magnetic metals Cr, Fe and Co too low in energy beside many of their compounds, so one that has been made can seem unstable, most of all where that element is among its competing phases.", "In our tests r²SCAN made most magnetic metals' net moments too large, a few by over half. A weak moment can be several times too large, and even a large one may not be real."], "caution": "Some of these results are doubtful; see the notes after them.", "values": {"magnetic_order": "ferromagnetic", "kind_of_order_is_decided_in_this_method": true, "net_moment_μB_per_formula_unit": 5.08, "magnetisation_T": 1.23, "site_moments_μB": {"Co1": 2.12, "Co2": 2.06, "Ni": 0.85, "Pt": 0.36}, "spin_polarisation_at_fermi_level_percent": -72, "with_spin_orbit": {"sizes_of_spin_moments_μB": {"Co": 2.08, "Ni": 0.84, "Pt": 0.36}, "net_spin_moment_μB_per_formula_unit": 5.05}, "without_it_on_the_same_k_points": {"sizes_of_spin_moments_μB": {"Co": 2.09, "Ni": 0.85, "Pt": 0.36}, "net_spin_moment_μB_per_formula_unit": 5.07}, "list_of_orders": [{"order": "parallel spins", "energy_meV_per_magnetic_atom": 0}, {"order": "spins opposed in none of the Co1–Ni pairs at 2.43 Å, none of the Co1–Co2 pairs at 2.47 Å, none of the Co1–Co1 pairs at 2.67 Å and all of the Co1–Ni pairs at 2.90 Å", "energy_meV_per_magnetic_atom": 46}, {"order": "spins opposed in none of the Co1–Ni pairs at 2.43 Å, 1/4 of the Co1–Co2 pairs at 2.47 Å, half of the Co1–Co1 pairs at 2.67 Å and all of the Co1–Ni pairs at 2.90 Å (0.5 to 0.8 μB on Ni)", "energy_meV_per_magnetic_atom": 123}, {"order": "spins opposed in all of the Co1–Ni pairs at 2.43 Å, all of the Co1–Co2 pairs at 2.47 Å, none of the Co1–Co1 pairs at 2.67 Å and none of the Co1–Ni pairs at 2.90 Å (0.4 μB on Ni)", "energy_meV_per_magnetic_atom": 223}]}, "structure": {"cell": {"a": 2.671, "b": 3.376, "c": 5.343}, "sites": [["Co", "1a", 0, 0, 0], ["Co", "1d", 0.5, 0.5, 0.2268], ["Ni", "1a", 0, 0, 0.4561], ["Pt", "1d", 0.5, 0.5, 0.7262]], "relaxed_in": "r²SCAN", "starting_structure": "a calculated one from the Alexandria database"}, "ground_state": {"method": "r²SCAN", "program": "dft", "energy_above_hull_meV_per_atom": 72}, "notes_on_the_results": {"notes": ["By their coarse meshes of k-points, the list's energies can be several meV off.", "The polarisation is averaged over about 0.1 eV, and is negative since it favours the minority spin.", "The crystal lies 72 meV per atom above another structure of this formula, one from our own calculations in space group Cmcm.", "This is the lowest state found from 22 collinear starts. The list's distances and energies, per Co or Ni atom, are from rougher runs with fewer k-points, on the structure relaxed from parallel spins. With the two compared states relaxed and with the full k-points, the best other state lies 44 meV per Co or Ni atom higher. The list leaves out further states, from +171 up."]}}